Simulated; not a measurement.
{"formula": "C17H13BrClNO", "space_group": "P-1", "property": "effective masses", "method": {"name": "r²SCAN+rVV10 without spin–orbit coupling or phonons, as the bare bands' conductivity masses, averaged over each edge's carriers at 300 K", "program": "The DFT code and BoltzTraP2 26.3.1"}, "notes": ["A carrier's mass is the harmonic mean over directions.", "The distance to the next band is the least at one k-point, among the states within 0.1 eV of the edge.", "A density-of-states mass gives the effective density of states at 300 K, and can lie under the conductivity mass where a band isn't parabolic.", "Values are capped at 50 mₑ. A heavier mass is only rough, and the interpolation's noise can make it far too light.", "Coordinates of k are in the reciprocal axes of the conventional cell.", "The remaining notes are on the crystal's structure and ground state.", "In a crystal of molecules, the gap in r²SCAN+rVV10 was typically 35 to 45% narrower than by G₀W₀ in our tests."], "structure": {"cell": {"a": 4.718, "b": 10.707, "c": 14.693, "alpha": 110.24, "beta": 97.51, "gamma": 94.37}, "sites": [["C", "2i", 0.0235, 0.1819, 0.0103], ["C", "2i", 0.0385, 0.4492, 0.1289], ["C", "2i", 0.0697, 0.2259, 0.4517], ["C", "2i", 0.0705, 0.3924, 0.3763], ["C", "2i", 0.1223, 0.6497, 0.8508], ["C", "2i", 0.1261, 0.7838, 0.9111], ["C", "2i", 0.1776, 0.6746, 0.6905], ["C", "2i", 0.1808, 0.2831, 0.9916], ["C", "2i", 0.1849, 0.8454, 0.6135], ["C", "2i", 0.1912, 0.4163, 0.0508], ["C", "2i", 0.1957, 0.3418, 0.4467], ["C", "2i", 0.2937, 0.6166, 0.7667], ["C", "2i", 0.3103, 0.7959, 0.6865], ["C", "2i", 0.3145, 0.9651, 0.6079], ["C", "2i", 0.3111, 0.0127, 0.2562], ["C", "2i", 0.4356, 0.1286, 0.2493], ["C", "2i", 0.4405, 0.9667, 0.328], ["H", "2i", 0.0149, 0.0782, 0.9628], ["H", "2i", 0.0486, 0.5543, 0.1738], ["H", "2i", 0.0447, 0.5461, 0.3422], ["H", "2i", 0.1656, 0.1872, 0.506], ["H", "2i", 0.1131, 0.958, 0.2083], ["H", "2i", 0.2498, 0.8626, 0.8966], ["H", "2i", 0.218, 1.0011, 0.5522], ["H", "2i", 0.3125, 0.495, 0.036], ["H", "2i", 0.3435, 0.427, 0.7682], ["H", "2i", 0.33, 0.163, 0.1941], ["H", "2i", 0.3929, 0.3962, 0.4956], ["H", "2i", 0.4272, 0.4534, 0.6714], ["H", "2i", 0.5169, 0.662, 0.7982], ["O", "2i", 0.2013, 0.5094, 0.3761], ["N", "2i", 0.2815, 0.4701, 0.7184], ["Br", "2i", 0.2653, 0.8053, 0.3361], ["Cl", "2i", 0.3613, 0.2415, 0.8914]], "relaxed_in": "r²SCAN+rVV10", "starting_structure": "a measured one from the Crystallography Open Database"}, "values": {"electron_mass_mₑ": 5.5, "electron_masses_by_direction_mₑ": {"at 4° from a": 2.5, "at 23° from [111]": 8.8, "at 4° from [01−1]": 44}, "electron_density_of_states_mass_mₑ": 6.3, "effective_density_of_conduction_states_at_300_K_per_cm3": 4e+20, "conduction_bottom_at": "near k = (0.03, 0.23, −0.46)", "distance_to_the_next_conduction_band_eV": 0.0, "hole_mass_mₑ": 6.7, "hole_masses_by_direction_mₑ": {"at 2° from a": 3.4, "at 2° from b": 7.1, "normal to the ab plane": "over 50"}, "hole_density_of_states_mass_mₑ": 4.9, "effective_density_of_valence_states_at_300_K_per_cm3": 2.7e+20, "valence_top_at": "zone-boundary point k = (−0.5, 0.5, 0.5)", "distance_to_the_next_valence_band_eV": 0.02}, "ground_state": {"method": "r²SCAN+rVV10", "program": "dft", "energy_above_hull_meV_per_atom": 227, "magnetic_order": "none"}, "notes_on_the_results": {"notes": ["Holes, whose edge lies at the zone-boundary point k = (−0.5, 0.5, 0.5): 3.35 mₑ at 2° from a, 7.09 at 2° from b and 170 normal to the ab plane, with a harmonic mean of 6.74. Their density-of-states mass, with all bands and valleys, is 4.93 mₑ. At the edge's own wavevector, the next band lies 0.14 eV lower. Among the states within 0.1 eV of the edge, that vertical distance falls to about 0.02 eV."], "on_the_method": {"known_error": "We have no test on crystals of molecules or on bands as narrow as its electrons' and holes', whose masses depend strongly on the functional, and whose real carriers often hop as small polarons."}}, "run_times": {"this_property": ["r²SCAN+rVV10 single point with band energies, 6 runs (68 atoms, 16 k-points): from 16 s (bands at 1 k-point) to 2.4 min (bands at 320 k-points) on 16 vCPUs (Intel Xeon), summing to 7.5 min.", "BoltzTraP2, band interpolation and Boltzmann transport (68 atoms, 6 bands, 512 irreducible k-points): 4 s on 4 vCPUs (Intel Xeon).", "Together these used 2.0 vCPU-hours."]}}